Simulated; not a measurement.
{"material": "amorphous Zr₉₃Nb₇ oxide", "family": "optical oxide films and glasses", "design": {"base": "Zr", "second": "Nb", "second_percent": 7, "third": null, "third_percent": 0, "fourth": null, "fourth_percent": 0}, "nominal_atomic_percent": {"Nb": 2.31, "O": 67.05, "Zr": 30.64}, "method": "One cell of this glass, which learned potentials quenched from the melt and DFT then relaxed. One cell's values scatter about the glass's. Springs kept the hot anions from pairing. So fast a quench leaves more disorder than a real glass has, and the composition may really crystallise or unmix. VASP then calculated the cells in r²SCAN+rVV10 at one k-point, without spin. A cell counts as relaxed if no force is over 0.15 eV/Å. A learned potential proposes how the ions follow a strain or a field, and directions in which it slides are pinned. That can leave one cell's modulus a fifth too high. The moduli are Voigt's averages, an upper bound. Neighbours are counted within 1.32 times the cation's usual distance to its three nearest anions, and their means are over the cations. The mean bond length averages each kind of bond's median. The formation energy is from the elements' crystals and molecules, whose runs had their own cutoff and k-meshes, with no correction. The electrons' responses are plain r²SCAN's. The spectrum is of independent electrons on a finer mesh, with the empty bands raised by HSE06's shift. Tauc's line is fitted where α is 30,000 to 200,000 per cm, and no gap is given where it ends well below the cells' lowest transitions. The index is at 633 nm, from ε∞ in a finite field, with that spectrum's dispersion.", "check_against_measurements": {"summary": "Against measurements on dense films and bulk glasses of oxides and oxynitrides, this method's mean error, and its root-mean-square error in a change, were: density 1% low and 5% (45 cases); Young's modulus 18% low and 21% (29 cases); index 1% high and 3% (34 cases); dielectric constant κ 3% low and 37% (76 cases); Tauc gap 13% low and 23% (31 cases, and 1 with no value). Over amorphous materials of all sorts, they were 1% high and 2% for 50 bond lengths, and 1% high and 13% for 53 coordination numbers. No formation energy or thermal conductivity was compared.", "properties": {"density": {"bar": "met", "least_change_taken_as_resolved": "12%"}, "Young's modulus": {"bar": "missed, with an error in a change of 21% (23% among films), against a bar of 11% and 64% for predicting no change", "least_change_taken_as_resolved": "26%"}, "refractive index": {"bar": "missed, with an error in a change of 4.1% among films, against a bar of 3.5% and 19% for predicting no change", "least_change_taken_as_resolved": "7%"}, "dielectric constant κ": {"bar": "missed, with an error in a change of 37% (45% among films), against a bar of 15% and 90% for predicting no change", "least_change_taken_as_resolved": "57%"}, "Tauc gap": {"bar": "missed, with an error in a change of 23%, against a bar of 9% and 39% for predicting no change", "least_change_taken_as_resolved": "26%"}, "mean bond length": {"bar": "missed, with an error in a change of 2.7% among films, against a bar of 2% and 22% for predicting no change", "least_change_taken_as_resolved": "4%"}, "mean coordination number": {"bar": "missed, with an error in a change of 13% (15% among films), against a bar of 10% and 69% for predicting no change", "least_change_taken_as_resolved": "17%"}}}, "known_limit": "In the comparison with measurements, five of nine films with much La or Zr had a calculated κ of 1.6 to 1.8 times the measured one, though two of LaLuO₃ had a third too little. So a rise in κ that comes from adding either may not be real.", "atoms_in_the_cell": {"Nb": 2, "O": 67, "Zr": 31}, "density_g_per_cm3": 5.372, "youngs_modulus_gpa": 141.187, "mean_coordination": 6.424, "mean_bond_length_angstrom": 2.122, "formation_energy_ev_per_atom": -3.591, "static_dielectric_constant": 22.515, "refractive_index": 2.186, "tauc_gap_ev": 4.716, "bulk_modulus_gpa": 128.514, "shear_modulus_gpa": 53.606, "electronic_dielectric_constant": 4.603, "hse06_gap_between_levels_at_gamma_ev": 4.436, "failures": [], "structure_from_the_learned_potential": {"cubic_cell_side_angstrom": 10.816, "positions_angstrom": {"Nb": [[6.547, 1.334, 6.36], [2.934, 5.506, 0.392]], "O": [[5.391, 8.288, 5.661], [10.131, 10.404, 4.161], [6.869, 1.306, 0.548], [2.51, 10.149, 7.809], [0.023, 9.715, 7.933], [10.637, 8.173, 5.379], [0.06, 4.808, 6.561], [7.789, 4.303, 8.496], [1.558, 0.316, 3.374], [2.433, 1.635, 6.255], [4.064, 5.767, 9.646], [5.035, 5.16, 5.747], [2.684, 4.302, 7.624], [2.879, 6.528, 6.02], [0.075, 2.825, 4.324], [8.314, 9.398, 7.494], [7.672, 0.206, 5.36], [10.405, 0.981, 6.554], [1.757, 3.96, 10.214], [8.528, 7.086, 8.401], [3.316, 3.944, 1.406], [7.826, 6.092, 5.782], [7.349, 4.171, 0.288], [4.861, 6.064, 3.301], [1.771, 8.856, 1.789], [9.366, 7.243, 0.021], [6.036, 6.366, 7.928], [0.87, 6.938, 7.663], [1.593, 6.582, 10.058], [4.815, 2.509, 10.668], [8.023, 8.563, 5.088], [8.022, 9.748, 10.191], [6.547, 6.702, 10.795], [2.813, 9.445, 5.021], [5.832, 8.988, 8.244], [8.098, 3.054, 5.937], [3.324, 8.954, 10.162], [0.419, 8.909, 10.237], [2.47, 4.466, 4.1], [10.399, 5.627, 4.046], [9.548, 0.029, 1.534], [0.249, 2.862, 8.152], [4.734, 8.717, 3.043], [4.988, 0.782, 7.546], [1.871, 7.275, 3.898], [10.232, 7.996, 2.668], [8.625, 2.233, 2.933], [3.996, 6.998, 1.035], [5.454, 2.76, 5.697], [3.978, 2.089, 3.501], [8.829, 2.226, 10.104], [1.388, 5.832, 1.629], [3.579, 0.613, 1.235], [7.317, 1.572, 7.989], [0.831, 1.237, 10.18], [7.412, 8.574, 2.61], [0.883, 2.471, 1.667], [2.862, 1.721, 8.97], [5.618, 8.987, 0.595], [9.898, 4.245, 1.524], [5.359, 3.732, 8.128], [3.653, 7.772, 8.007], [7.653, 5.943, 2.743], [5.039, 0.023, 5.27], [6.239, 0.198, 2.705], [5.979, 3.519, 2.703], [10.091, 4.848, 9.73]], "Zr": [[10.104, 2.962, 6.183], [8.211, 5.732, 9.911], [1.037, 0.892, 8.169], [3.051, 0.718, 4.616], [6.007, 7.193, 1.888], [10.468, 2.976, 10.618], [0.351, 7.486, 0.887], [2.67, 2.207, 0.13], [0.89, 6.427, 5.589], [4.335, 9.665, 7.034], [7.191, 7.766, 6.935], [6.412, 9.655, 4.186], [9.359, 8.781, 9.251], [0.962, 9.137, 3.687], [4.45, 4.096, 4.024], [1.753, 8.454, 8.75], [8.01, 3.941, 2.18], [3.657, 9.414, 1.239], [3.839, 2.562, 7.521], [6.844, 2.684, 9.714], [0.867, 4.982, 8.521], [6.865, 4.523, 6.706], [5.067, 7.77, 9.723], [8.879, 7.082, 3.888], [5.296, 1.818, 1.768], [7.683, 10.366, 1.178], [10.362, 1.212, 2.907], [4.086, 5.77, 7.511], [9.607, 9.954, 6.091], [0.835, 4.258, 2.915], [3.801, 7.407, 4.435]]}}, "structure_relaxed_by_dft": {"cubic_cell_side_angstrom": 10.809, "positions_angstrom": {"Nb": [[6.568, 1.382, 6.328], [2.96, 5.481, 0.408]], "O": [[5.397, 8.306, 5.662], [10.162, 10.413, 4.182], [6.851, 1.287, 0.53], [2.529, 10.144, 7.83], [0.048, 9.705, 7.923], [10.615, 8.157, 5.366], [0.05, 4.798, 6.565], [7.772, 4.297, 8.475], [1.57, 0.297, 3.33], [2.412, 1.619, 6.238], [4.075, 5.757, 9.649], [5.012, 5.219, 5.721], [2.675, 4.299, 7.621], [2.851, 6.534, 6.044], [0.051, 2.811, 4.345], [8.326, 9.386, 7.504], [7.672, 0.209, 5.361], [10.38, 0.991, 6.579], [1.782, 3.961, 10.222], [8.505, 7.069, 8.398], [3.385, 3.92, 1.401], [7.817, 6.101, 5.769], [7.3, 4.171, 0.283], [4.854, 6.045, 3.281], [1.792, 8.825, 1.79], [9.376, 7.219, 0.015], [6.026, 6.372, 7.921], [0.842, 6.939, 7.666], [1.611, 6.571, 10.055], [4.808, 2.484, 10.623], [8.022, 8.579, 5.096], [8.029, 9.717, 10.164], [6.557, 6.708, 10.787], [2.818, 9.441, 5.015], [5.835, 9.004, 8.246], [8.035, 3.028, 5.92], [3.336, 8.944, 10.169], [0.435, 8.897, 10.243], [2.453, 4.466, 4.096], [10.377, 5.624, 4.035], [9.489, 10.806, 1.56], [0.242, 2.862, 8.175], [4.735, 8.692, 3.059], [4.996, 0.814, 7.541], [1.881, 7.257, 3.907], [10.242, 7.993, 2.66], [8.635, 2.25, 2.914], [4.012, 7.002, 1.024], [5.41, 2.798, 5.68], [3.974, 2.089, 3.487], [8.809, 2.229, 10.118], [1.421, 5.805, 1.637], [3.582, 0.614, 1.24], [7.323, 1.559, 7.975], [0.833, 1.227, 10.182], [7.419, 8.563, 2.626], [0.855, 2.477, 1.672], [2.853, 1.719, 8.951], [5.639, 8.993, 0.616], [9.884, 4.282, 1.49], [5.334, 3.75, 8.098], [3.662, 7.767, 8.009], [7.649, 5.948, 2.736], [5.046, 0.062, 5.268], [6.213, 0.204, 2.706], [5.999, 3.503, 2.722], [10.086, 4.837, 9.708]], "Zr": [[10.072, 2.961, 6.2], [8.212, 5.714, 9.911], [1.039, 0.882, 8.16], [3.042, 0.712, 4.588], [6.012, 7.177, 1.895], [10.463, 2.967, 10.594], [0.37, 7.462, 0.888], [2.669, 2.184, 0.114], [0.879, 6.418, 5.593], [4.346, 9.694, 7.045], [7.184, 7.785, 6.936], [6.399, 9.659, 4.189], [9.373, 8.752, 9.24], [0.977, 9.118, 3.682], [4.446, 4.083, 4.014], [1.763, 8.441, 8.752], [8.002, 3.953, 2.168], [3.669, 9.405, 1.253], [3.826, 2.561, 7.491], [6.824, 2.668, 9.694], [0.874, 4.985, 8.521], [6.84, 4.554, 6.694], [5.071, 7.759, 9.72], [8.867, 7.11, 3.882], [5.291, 1.826, 1.756], [7.626, 10.323, 1.15], [10.349, 1.195, 2.88], [4.078, 5.769, 7.518], [9.609, 9.95, 6.088], [0.787, 4.257, 2.935], [3.811, 7.37, 4.463]]}}, "run_times": ["melt and quench on the learned potential PET-MAD-S 1.6 (with VASP's single points, to correct its pressure), 6 runs (97 to 101 atoms): 8,192 to 9,155 s each on 4 vCPUs (AMD EPYC).", "r²SCAN+rVV10 relaxation in VASP, 6 runs (97 to 101 atoms): 340 to 525 s each on 16 vCPUs (AMD EPYC).", "r²SCAN response to a field in VASP, 4 runs (97 to 100 atoms): 1,529 to 2,640 s each on 16 vCPUs (AMD EPYC).", "r²SCAN+rVV10 force constants in VASP, 4 runs (97 to 100 atoms): 465 to 1,065 s each on 16 vCPUs (AMD EPYC, Intel Xeon).", "r²SCAN+rVV10 elastic constants in VASP, 6 runs (97 to 101 atoms): 803 to 1,331 s each on 16 vCPUs (AMD EPYC, Intel Xeon).", "HSE06 levels in VASP, 4 runs (97 to 100 atoms): 183 to 360 s each on 16 vCPUs (AMD EPYC, Intel Xeon).", "r²SCAN optical spectrum in VASP, 4 runs (97 to 100 atoms): 778 to 1,166 s each on 16 vCPUs (AMD EPYC)."]}